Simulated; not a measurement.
{"formula": "ScHfIn2", "space_group": "P4/mmm", "property": "optical response and colour of a metal", "method": {"name": "r²SCAN", "program": "dft", "known_error": "In our tests on 21 metals, its reflectance near 633 nm missed the measured one by 4 percentage points in the median, but by 19 to 28 in copper, TiN and AuAl₂, and in an earlier test by 38 in VN."}, "notes": ["The spectrum is that of independent particles, without local fields or spin–orbit coupling. The free electrons' damping isn't calculated, but taken as 0.1 eV. The transitions between bands are smeared by 0.1 eV, and their lifetimes, which would smooth peaks and dips, are left out.", "A reflectance is a flat surface's at normal incidence, and the colour is that of its mirror reflection in daylight. They and ε are means over polarisations. The film is free-standing and has that mean ε, and the sunlight is AM1.5G. The sphere is far smaller than the wavelength, and a value for a range is a mean over photon energy.", "These are the figures of the magnetic order that is given, and can change much with that order. The plasma energy and colour can be far off if the moments are false.", "The lowest plasmon is taken as the first energy at which ε₁ rises through zero with an ε₂ under 2, or under 5 if that zero is sharp. The strongest peak of energy loss can lie far higher. Over 8 eV ε₁ often grazes zero, so the plasmon can be many eV wide, and another zero could have counted. Its energy hasn't been tested against measurement.", "The remaining notes are on the crystal's structure and ground state.", "r²SCAN can give a metal moments that are too large, or that the real one lacks, and can choose the wrong order."], "caution": "The crystal's structure or ground state is in some doubt; see the notes after the results.", "structure": {"cell": {"a": 3.136, "c": 8.844}, "sites": [["Sc", "1a", 0, 0, 0], ["Hf", "1b", 0, 0, 0.5], ["In", "2h", 0.5, 0.5, 0.2515]], "relaxed_in": "r²SCAN", "starting_structure": "a calculated one from the Alexandria database"}, "values": {"unscreened_plasma_energy_of_free_electrons_eV": 4.2, "least_unscreened_plasma_energy_over_polarisations_eV": 2.71, "polarisation_of_plasmon_and_onset": "across c", "lowest_plasmon_eV": 13.63, "interband_onset_eV": null, "reflectance_percent": {"450 nm": 47, "550 nm": 46, "633 nm": 47, "650 nm": 47}, "permittivity_at_633_nm": {"ε1": 4.4, "ε2": 17}, "interband_ε2": {"0.5 eV": 38, "0.75 eV": 33, "1 eV": 17, "1.25 eV": 15, "1.5 eV": 15, "2 eV": 16, "3 eV": 15, "5 eV": 12}, "colour_CIELAB": {"L*": 74, "a*": 1, "b*": -1, "C*": 1}, "sunlight_absorbed_by_an_opaque_piece_percent": 48, "daylight_through_a_10_nm_film_percent": 27, "width_of_hyperbolic_range_eV": 0.0, "absorption_of_a_small_sphere_in_water_um2_per_um3": {"400 to 700 nm": 14, "700 to 1350 nm": 7.5}, "mean_interband_ε2_from_800_to_2500_nm": 23}, "ground_state": {"method": "r²SCAN", "program": "dft", "energy_above_hull_meV_per_atom": 1, "magnetic_order": "antiferromagnetic", "kind_of_order_is_decided_in_this_method": false}, "notes_on_the_results": {"notes": ["The free electrons' plasma energy is 4.20 eV (4.8 across c and 2.7 along c). The plasmon is given for light polarised across c, where the crystal conducts best. That polarisation's ε₁ first rises through zero at 1.37 eV, but with an ε₂ of 16 that is too damped to count as a plasmon. The lowest zero that is sharp, or has little loss, is the plasmon at 13.63 eV.", "For light polarised across c, the ε₂ of the transitions between bands is already over 1 at 0.3 eV, the lowest energy that is looked at, so no onset is given. A clear window, in which it stays under 1 just above the plasmon, is looked for only where the plasmon lies under 5 eV.", "The absorption of a small sphere of it in water has no strong, clear peak between 0.5 and 5 eV, but rises to 41 μm² per μm³ by 5 eV. The sphere's plasmon needs ε₁ near −3.5 and a small ε₂.", "From 3.22 eV to 4.01 eV, ε₁ is negative for one polarisation and positive for another, and that is the widest of several such stretches. But to count as hyperbolic it has to be larger in size than ε₂ in both, and no such range is 0.05 eV wide. Within that stretch it comes nearest at 3.58 eV, where ε is −1.3 + 13i across c and 1.0 + 10i along c.", "The remaining notes are on the crystal's structure and ground state.", "The magnetic order is undecided, since the lowest states are too close to rank with confidence."]}, "run_times": {"this_property": ["r²SCAN single point with independent-particle optics (8 atoms, 1,350 k-points, 135 bands, k·p interpolation between the k-points, spin-polarised): 1.7 min on 16 vCPUs (AMD EPYC)."]}}